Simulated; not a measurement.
{"formula": "WS2", "space_group": "P6_3/mmc", "property": "point defect", "of": {"defect": "Ta on W's site"}, "method": {"name": "HSE06 supercell at one k-point, with the atoms held where r²SCAN+rVV10 left them after a search in PBEsol, and corrected for its size", "program": "VASP 6.6.1, with our DFT code for the band gap and the permittivities, and pydefect 0.10.1 for the correction", "known_error": "Only two deep acceptors' levels were checked, which were 0.06 and 0.13 eV deeper than measured."}, "notes": ["Charges from +1 to −1 were calculated, in a supercell of 54 atoms whose images lie 9.5 Å apart. There, at one mean-value k-point, away from Γ, VASP relaxed eight defect structures with PBEsol, and then, with r²SCAN+rVV10, the best at each charge that the defect held. A relaxation stops, often at its first step in the second functional, once it is predicted to gain under 4 meV more in the first or 8 meV in the second, and that gain is counted. One that runs out of steps may have up to 50 meV left. The size correction (after Kumagai and Oba) uses a static permittivity of 5.2 to 13.2 by axis.", "Where Ta has a partly filled d or f shell, its levels are less sure, since its structures and spins are r²SCAN's, and a hybrid too can misplace such a shell.", "Only the nearest neighbours are listed, so longer bonds may be left out.", "The remaining notes are on the crystal's structure and ground state.", "A crystal with this formula and space group has been made, but this one began from another, predicted structure, and needn't have the same arrangement of atoms.", "The gap in r²SCAN+rVV10 is typically 20 to 30% too narrow, by our tests."], "caution": "Some of these results are doubtful; see the notes after them.", "structure": {"cell": {"a": 3.173, "c": 12.623}, "sites": [["W", "2b", 0, 0, 0.25], ["S", "4f", "1/3", "2/3", 0.1263]], "relaxed_in": "r²SCAN+rVV10", "starting_structure": "a calculated one from the Open Quantum Materials Database"}, "values": {"host_band_gap_eV": 1.66, "stable_charges": [0, -1], "transition_levels": [{"charges": "0/-1", "above_valence_band_eV": null, "below_conduction_band_eV": null}]}, "ground_state": {"method": "r²SCAN+rVV10", "program": "our DFT code", "energy_above_hull_meV_per_atom": 6, "magnetic_order": "none"}, "notes_on_the_results": {"notes": ["VASP then ran HSE06 on three of the defect's structures and on the perfect cell, with the atoms held. Those are the states that were stable in r²SCAN or might become so, and the hybrid hasn't tested any other charge. The valence-band top is the perfect cell's highest level, moved by r²SCAN's step from its k-point to the true top, and the gap of 1.7 eV is HSE06's by our DFT code. These values leave out spin–orbit coupling, which narrows the ground state's gap by 0.06 eV.", "A carrier is widely spread in the hybrid. In so small a cell its exchange with itself and the size correction then make its level too deep, so that isn't settled. In our tests such acceptors came out 0.15 to 0.35 eV deeper than measured.", "As the Fermi level rises through the gap, the defect's charge goes from 0 to −1. (0/−1) isn't settled, and came out 0.25 eV above the valence-band top and 1.40 eV below the conduction-band bottom. No positive state was found to be stable in the gap (though the crossing (+1/0) lies only 0.07 eV inside the valence band).", "Counting from the valence-band top, the study from r²SCAN+rVV10's energies, in the same gap, has (0/−1) shallow, about 0.1 eV from the valence-band top by a hydrogen-like model.", "At a charge of 0, with one unpaired electron, it has 6 S at 2.44 Å, where W had 6 S at 2.41 Å. At a charge of −1, it has 6 S at 2.44 Å, where W had 6 S at 2.41 Å.", "At a charge of 0 a carrier has a wide orbital, which in so small a cell gains up to 0.13 eV too much by exchange with itself, so it may be bound that much less.", "The remaining notes are on the crystal's structure and ground state.", "The crystal lies 6 meV per atom above another structure of this formula, a measured one (COD 9012191) in space group P6_3/mmc too but with its atoms arranged differently."]}, "run_times": {"this_property": ["Our DFT code, r²SCAN single point, 2 runs (6 atoms): 3 s (98 k-points) and 4 s (432 k-points) on 4 vCPUs (AMD EPYC).", "Our DFT code, r²SCAN single point with band energies, 4 runs (6 atoms): from 3 s (98 k-points, bands at 14 k-points) to 6 s (243 k-points, bands at 4 k-points) on 4 vCPUs (AMD EPYC), summing to 19 s.", "Our DFT code, HSE06 single point with band energies (6 atoms, 243 k-points, bands at 4 k-points): 52 s on 16 vCPUs (AMD EPYC).", "Our DFT code, r²SCAN DFPT Γ-point phonons, permittivity and Born charges with their ground state (6 atoms, 243 k-points, further k-points of its own for the field's response): 17 s on 16 vCPUs (AMD EPYC).", "pydefect, finite-size charge corrections, 10 runs: 2 to 3 s each on 4 vCPUs, summing to 27 s.", "Its runs, timed or not, include those on the perfect crystal, and the semilocal search for the defect's structures."]}}